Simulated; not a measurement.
{"formula": "Zn2P2S6", "space_group": "C2/m", "property": "relaxed structure and ground state", "method": {"name": "vdW-DF-cx", "program": "VASP 6.6.1", "in_general": "The crystal is relaxed with density functional theory in VASP, a plane-wave PAW code, using vdW-DF-cx, a nonlocal van der Waals functional, with spin. DFT starts from a learned potential's guess (PET-MAD or PET-OMat) where that lies near the starting structure, and from the starting structure too where the guess goes far. A few collinear magnetic orders are tried wherever a moment survives, and the relaxation keeps the starting symmetry unless such an order lowers it. All this is at 0 K, for perfectly ordered crystals, without zero-point energy, spin–orbit coupling or a Hubbard U. VASP gives the energies, forces and stresses, and our own optimiser moves the atoms and the cell, with the stress corrected for the finite cutoff."}, "notes": ["Its formula, as written here, counts as 2 formula units."], "structure": {"cell": {"a": 5.931, "b": 10.274, "c": 6.705, "beta": 106.99}, "sites": [["Zn", "4g", 0, 0.1675, 0], ["P", "4i", 0.4427, 0, 0.8281], ["S", "4i", 0.2486, 0, 0.2497], ["S", "8j", 0.2499, 0.3331, 0.2509]], "relaxed_in": "vdW-DF-cx", "starting_structure": "a calculated one from the Materials Project", "before_relaxation": {"space_group": "C2/m", "cell": {"a": 6.011, "b": 10.41, "c": 7.493, "beta": 105.37}, "sites": [["Zn", "4g", 0, 0.167, 0], ["P", "4i", 0.4493, 0, 0.847], ["S", "4i", 0.245, 0, 0.2236], ["S", "8j", 0.2384, 0.3355, 0.2238]]}}, "values": {"volume_Å3_per_atom": 19.54, "density_g_per_cm3": 3.27, "formation_energy_eV_per_atom": -0.449, "band_gap_eV": 2.0, "least_direct_gap_eV": 2.36, "magnetic_order": "none"}, "notes_on_the_results": {"notes": ["Relaxed Zn₂P₂S₆ (its formula unit is taken as ZnPS₃): space group C2/m, 10 atoms in the primitive cell, 19.54 Å³ per atom, 3.27 g/cm³", "Neighbours: Zn has 6 S (2 at 2.54 and 4 at 2.55 Å) [ZnS₆ octahedron, angles 84 to 96°]. P has 3 S at 2.04 Å and 1 P at 2.20 Å. S1 has 1 P at 2.04 Å and 2 Zn at 2.55 Å. S2 has 1 P at 2.04 Å and 2 Zn at 2.54 and 2.55 Å. The shortest Zn–Zn distance is 3.42 Å.", "The strongest bonds, judged by their lengths, form layers, and the shortest contact between those is P–S at 3.71 Å.", "Formation energy: −0.449 eV per atom, from hcp Zn (space group P6_3/mmc), black P (space group Cmce; measured enthalpies usually start from red P or else from white P, which lies higher) and orthorhombic S₈ (space group Fddd).", "Magnetism: no moments survive from a start with parallel spins.", "Band gap (vdW-DF-cx): 2.00 eV, indirect, from a point near k = (0.33, 0.98, −0.4) to Γ. The least direct gap is 2.36 eV, at a point near k = (0.28, 1, −0.31). Here k is in the reciprocal axes of the conventional cell."]}, "run_times": {"this_calculation": ["VASP, vdW-DF-cx single point (10 atoms, 3×3×3 k-mesh, spin-polarised, light settings): 44 s on 16 vCPUs (Intel Xeon).", "The learned potential PET-OMat, finite-difference Hessian to precondition DFT's relaxation, 2 runs (10 atoms): 7 to 9 s each on 4 vCPUs (AMD EPYC).", "VASP, vdW-DF-cx relaxation, 2 runs (10 atoms): 3.1 min (100 k-points, 3 steps) and 3.1 min (3×3×3 k-mesh, 6 steps) on 16 vCPUs (AMD EPYC).", "VASP, vdW-DF-cx single point with band energies (10 atoms, 48 k-points, bands at 219 k-points): 2.2 min on 16 vCPUs (Intel Xeon).", "Together these used 2.5 vCPU-hours."]}}